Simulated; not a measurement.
{"formula": "HfS2", "space_group": "R-3m", "property": "point defect", "of": {"defect": "Fe on Hf's site"}, "method": {"name": "HSE06 supercell at one k-point, with the atoms held where r²SCAN+rVV10 left them after a search in PBEsol, and corrected for its size", "program": "VASP 6.6.1, with our DFT code for the band gap and the permittivities, and pydefect 0.10.1 for the correction", "known_error": "Twelve levels of V to Ni in five semiconductors, none an oxide or halide, lay 0.2 eV too near the valence band on average and up to 0.75."}, "notes": ["Charges from +2 to −4 were calculated, in a supercell of 48 atoms whose images lie 9.6 Å apart. There, at one mean-value k-point, away from Γ, VASP relaxed 33 defect structures with PBEsol, and then, with r²SCAN+rVV10, the best at each charge that the defect held. A relaxation stops, often at its first step in the second functional, once it is predicted to gain under 4 meV more in the first or 8 meV in the second, and that gain is counted. One that runs out of steps may have up to 50 meV left. The size correction (after Kumagai and Oba) uses a static permittivity of 5 to 36 by axis.", "VASP then ran HSE06 on four of the defect's structures and on the perfect cell, with the atoms held. Those are the states that were stable in r²SCAN or might become so, and the hybrid hasn't tested any other charge. The valence-band top is the perfect cell's highest level, moved by r²SCAN's step from its k-point to the true top, and the gap of 1.8 eV is HSE06's by our DFT code. These values leave out spin–orbit coupling, which hardly changes the ground state's gap.", "Only the nearest neighbours are listed, so longer bonds may be left out.", "The remaining notes are on the crystal's structure and ground state.", "The gap in r²SCAN+rVV10 is typically 20 to 30% too narrow, by our tests."], "caution": "Some of these results are doubtful; see the notes after them.", "values": {"host_band_gap_eV": 1.82, "stable_charges": [1, 0, -1, -2], "transition_levels": [{"charges": "+1/0", "above_valence_band_eV": 0.08, "below_conduction_band_eV": 1.73}, {"charges": "0/-1", "above_valence_band_eV": 0.21, "below_conduction_band_eV": 1.61}, {"charges": "-1/-2", "above_valence_band_eV": 1.7, "below_conduction_band_eV": 0.12}]}, "structure": {"cell": {"a": 3.632, "c": 35.655}, "sites": [["Hf", "6c", 0, 0, 0.0824], ["S", "6c", 0, 0, 0.2106], ["S", "6c", 0, 0, 0.3755]], "relaxed_in": "r²SCAN+rVV10", "starting_structure": "a calculated one from the Alexandria database"}, "ground_state": {"method": "r²SCAN+rVV10", "program": "our DFT code", "energy_above_hull_meV_per_atom": 0, "magnetic_order": "none"}, "notes_on_the_results": {"notes": ["As the Fermi level rises through the gap, the defect's charge goes from +1 to 0, then −1, then −2. (+1/0) lies 0.08 eV above the valence-band top and 1.73 eV below the conduction-band bottom. (0/−1) lies 0.21 eV above the valence-band top and 1.61 eV below the conduction-band bottom. (−1/−2) lies 1.70 eV above the valence-band top and 0.12 eV below the conduction-band bottom.", "Counting from the valence-band top, the study from r²SCAN+rVV10's energies, in the same gap, has (+1/0) at 0.30 eV; (0/−1) at 0.65 eV; (−1/−2) at 1.49 eV.", "At a charge of −2, with four unpaired electrons and 94% of the atoms' spin on one Fe, it has 6 S at 2.50 to 2.54 Å, where Hf had 6 S at 2.54 Å. At a charge of −1, with five unpaired electrons and 86% of the atoms' spin on one Fe, it has 6 S at 2.50 Å, where Hf had 6 S at 2.54 Å. At a charge of 0, with two unpaired electrons and 82% of the atoms' spin on one Fe, it has 6 S at 2.33 to 2.40 Å, where Hf had 6 S at 2.54 Å. At a charge of +1, with three unpaired electrons and 88% of the atoms' spin on one Fe, it has 6 S at 2.34 to 2.41 Å, where Hf had 6 S at 2.54 Å.", "Where Fe has a partly filled d or f shell, its levels are less sure, since its structures and spins are r²SCAN's, and a hybrid too can misplace such a shell. That near the conduction-band bottom, and at so high a charge, (−1/−2) may not lie in the gap at all, given the error of the correction for the cell's size.", "The charge 0 is stable by only 0.07 eV, which is within this method's error, so it may not be stable at all. The level (+1/0) lies so near the valence-band top that the charge +1 may not be stable."]}, "run_times": {"this_property": ["Our DFT code, r²SCAN single point, 2 runs (6 atoms): 6 s (100 k-points) and 9 s (338 k-points) on 4 vCPUs (AMD EPYC).", "Our DFT code, r²SCAN single point with band energies, 4 runs (6 atoms): from 6 s (100 k-points, bands at 39 k-points) to 9 s (100 k-points, bands at 61 k-points) on 4 vCPUs (AMD EPYC), summing to 29 s.", "Our DFT code, HSE06 single point with band energies, 2 runs (6 atoms, 128 k-points): 23 s (bands at 1 k-point) and 40 s (bands at 2 k-points) on 16 vCPUs (AMD EPYC).", "Our DFT code, r²SCAN DFPT Γ-point phonons, permittivity and Born charges with their ground state (6 atoms, 128 k-points, further k-points of its own for the field's response): 25 s on 16 vCPUs (AMD EPYC).", "pydefect, finite-size charge corrections, 38 runs: 2 to 4 s each on 4 vCPUs, summing to 1.8 min.", "Its runs, timed or not, include those on the perfect crystal, and the semilocal search for the defect's structures."]}}